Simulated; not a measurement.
{"material": "A free film of polar orthorhombic (Pca2₁) Hf0.5Zr0.5O2 with (110) faces, 8 layers of cations thick, in a 1×2 cell, at its crystal's own lattice, bare", "series": ["A free film of polar orthorhombic (Pca2₁) Hf0.5Zr0.5O2 with (110) faces, 8 layers of cations thick, at its crystal's own lattice, bare. What changes is the cell, in which a larger one allows more reconstructions.", "A free film of a compound in the phase polar orthorhombic (Pca2₁) with (110) faces, 8 layers of cations thick, in a 1×2 cell, at its crystal's own lattice, bare. What changes is the compound."], "method": "Plane-wave PAW DFT in VASP 6.6.1, with static nuclei and a 600 eV cutoff, on a neutral periodic film of Zr16Hf16O64 with 14 Å of vacuum and a dipole correction. It was cut from the crystal's r²SCAN+rVV10 structure (indexed on a cell of 5.249, 5.038 and 5.061 Å at 90.0°, 90.0° and 90.0°), with a face of 5.061 × 14.549 Å at 90.0°. Hf and Zr fill alternate planes, which cross the film. Energies are on a 2×1 k-mesh that is shifted off Γ. Levels are on a 2×1 one with Γ, which can miss a band's edge, and so are HSE06's energies, as differences from r²SCAN+rVV10's. One-shot HSE06 is HSE06's energy and levels on r²SCAN+rVV10's orbitals, without self-consistency. There is no vibrational energy, substrate or electrode. The learned potential PET-MAD, with an electrostatic term of ours, relaxed 357 arrangements of a face on 1 cut between the layers of cations, with the inside held, and then 25 whole films. With its steps, r²SCAN+rVV10 relaxed 3 structures, and this is the lowest that keeps the phase. The others ended +0.28 and +0.45 eV from it. No larger cell was searched, and no other phase unless the film fell into it. Every atom was free, with no symmetry. The other functionals' values are single points on that structure and on its crystal's. By our own marks, a film keeps its phase if at most a twentieth of its middle layers' bonds break, as few are new, and as vectors they lie within 0.35 Å of the crystal's on average. A bond that moves by over 1.2 Å counts as broken.", "known_errors": ["r²SCAN+rVV10's bare surface energies, as means over Wulff shapes, against 17 measured on oxides, nearly all by calorimetry on powders: 28% off on average (our mark is 25%), and 7 are too large in size; the changes between them are 79% off (mark 50%), and 37 of 49 go the right way. This missed our marks. The measurements disagree too: monoclinic ZrO2 has 3.45 J/m² by its heat of solution (Radha et al., 2009), and 1.93 by that of adsorbing water (Drazin and Castro, 2015).", "r²SCAN+rVV10's shifts of the outer atoms, against 18 from diffraction on TiO2, Al2O3, MgO and ZnO: 64% off on average (our mark is 40%), and 12 are too large in size; 16 of 18 have the right sign. This missed our marks.", "The crystals' ionisation energies in HSE06, one-shot or self-consistent, against 9 from photoemission on oxides and GaN: 7% off on average (our mark is 10%), and 3 are too large in size; the changes between them are 71% off (mark 50%), and 24 of 27 go the right way. This missed our marks.", "A search with twice the effort, from another seed, found a lower form, by over 0.02 J/m², in 0 of 40 bare films that keep their phase. The largest gain was 0.00 J/m², or 0% of their mean surface energy.", "The records give the forms so found, but a film with no such start may have missed as much.", "In PBEsol, Quantum ESPRESSO's energies for each area differ from VASP's by 1.1% on average, in 82 of our bare films.", "On average over the 306 of our bare Hf0.5Zr0.5O2 films that had both, one-shot HSE06 differs from self-consistent HSE06 by 0.2% in the energy for each area, +0.05 eV (+0.6%) in the ionisation energy and +0.13 eV (+2.4%) in the gap."], "thickness_at_the_crystal's_density_nm": 1.45, "r²SCAN+rVV10_phase": "Of the 156 bonds that its middle has as cut, it has broken 0, and it has made 0 new. As vectors they lie 0.08 Å from the crystal's. The coordination there is 6.8. So it keeps its phase.", "energies": {"about": "The film's energy over that of its crystal, for the area of its two faces, so it's their mean.", "surface_energy_J_per_m2": {"r²SCAN+rVV10": 1.962, "r²SCAN": 1.722, "PBEsol": 1.59, "LDA": 1.783, "one-shot HSE06": 1.592, "spread_as_percent_of_the_main_value": 19}, "the_compound's_usual_phase": "monoclinic (P2₁/c)", "the_film's_energy_over_that_phase's_crystal_meV_per_cation": {"r²SCAN+rVV10": 602.9, "r²SCAN": 549.9, "PBEsol": 512.6, "LDA": 556.0, "one-shot HSE06": 523.9}, "its_own_crystal's_part_of_that_meV_per_cation": {"r²SCAN+rVV10": 39.3, "r²SCAN": 55.3, "PBEsol": 55.8, "LDA": 43.9, "one-shot HSE06": 66.7}}, "r²SCAN+rVV10_stress": {"about": "The film's stress beyond its crystal's, as the mean of its two faces. It's positive where a face would shrink, and x is along the cell's first axis.", "surface_stress_N_per_m": {"xx": -2.6, "yy": 0.72, "xy": 0.0}}, "r²SCAN+rVV10_polarisation": {"cations'_mean_shift_against_the_anions_along_x_y_and_the_normal_A": {"in_the_crystal": [-0.289, 0.0, 0.0], "in_the_film's_middle": [-0.286, 0.0, 0.0]}, "about_that_shift": "The film's is the crystal's, plus the mean change in each middle cation's offset from the centre of the 8 anions that are its nearest in the unstrained crystal.", "that_shift_in_the_middle_along_the_crystal's_as_percent_of_it": 99}, "levels_eV": {"the_top's_vacuum_over_the_bottom's": {"r²SCAN+rVV10": 0.0, "r²SCAN": 0.0, "PBEsol": 0.0, "LDA": 0.0}, "about_the_edges": "Against the vacuum beside each face. The film's own edges are its last filled and first empty levels, wherever in the film they lie. The crystal's edges are those of the bulk, placed by the mean potential at the middle layers' cations, so they leave out surface states and confinement.", "the_film's_own_edges": {"r²SCAN+rVV10": {"top": {"ionisation_energy": 5.84, "electron_affinity": 1.82}, "bottom": {"ionisation_energy": 5.84, "electron_affinity": 1.82}, "gap": 4.02}, "one-shot HSE06": {"top": {"ionisation_energy": 6.59, "electron_affinity": 1.37}, "bottom": {"ionisation_energy": 6.59, "electron_affinity": 1.37}, "gap": 5.22}}, "the_crystal's_edges": {"r²SCAN+rVV10": {"top": {"ionisation_energy": 6.16, "electron_affinity": 1.57}, "bottom": {"ionisation_energy": 6.15, "electron_affinity": 1.57}, "gap": 4.59}, "one-shot HSE06": {"top": {"ionisation_energy": 6.91, "electron_affinity": 1.07}, "bottom": {"ionisation_energy": 6.9, "electron_affinity": 1.07}, "gap": 5.83}}}, "r²SCAN+rVV10_structure": {"about": "Coordinations are Hoppe's effective ones, with their weighted bond lengths. An anion's charge is Bader's, with its hydrogens'. A face's anions are those down to 1.2 Å under its outer layer of cations.", "space_group_within_0.05_A": "P2_1", "its_cut_leaves_two_like_faces": true, "the_crystal": {"coordination": 6.8, "bond_A": 2.139, "bader_charge_e": 2.67, "anions": ["8 O on 3 cations at 2.11 Å, -1.33 e", "8 O on 4 cations at 2.18 Å, -1.34 e"]}, "layers_of_cations_from_the_top": {"coordination": [5.3, 6.6, 6.9, 6.8, 6.8, 6.9, 6.6, 5.3], "bond_A": [2.068, 2.132, 2.135, 2.14, 2.14, 2.135, 2.132, 2.068], "bader_charge_e": [2.59, 2.66, 2.67, 2.67, 2.67, 2.67, 2.66, 2.59]}, "spacings_between_them_A": [1.296, 2.226, 1.483, 2.13, 1.483, 2.226, 1.296], "their_changes_from_the_crystal's_percent": [-17.8, 8.1, -5.9, 3.5, -5.9, 8.1, -17.8], "each_face's_anions_and_any_foreign_ones_inside": {"top": ["2 O on 2 cations at 2.00 Å, -1.26 e", "8 O on 3 cations at 2.11 Å, -1.31 e"], "bottom": ["2 O on 2 cations at 2.00 Å, -1.26 e", "8 O on 3 cations at 2.11 Å, -1.31 e"]}, "cell_A": [[5.061, 0.0, 0.0], [0.0, 14.549, 0.0], [0.0, 0.0, 27.0]], "fractional_positions": {"O": "0.5077 0.2607 0.7416; 0.5077 0.7607 0.7416; 0.0690 0.5634 0.7408; 0.0690 0.0634 0.7408; 0.9901 0.2545 0.7351; 0.9901 0.7545 0.7351; 0.5809 0.5041 0.7218; 0.5809 0.0041 0.7218; 0.1015 0.3979 0.6932; 0.1015 0.8979 0.6932; 0.4934 0.1484 0.6638; 0.4934 0.6484 0.6638; 0.5985 0.3440 0.6601; 0.5985 0.8440 0.6601; 0.9898 0.6449 0.6600; 0.9898 0.1449 0.6600; 0.4970 0.9997 0.6085; 0.4970 0.4997 0.6085; 0.1062 0.8044 0.6081; 0.1062 0.3044 0.6081; 0.9954 0.4932 0.6046; 0.9954 0.9932 0.6046; 0.6117 0.7450 0.5753; 0.6117 0.2450 0.5753; 0.1119 0.6391 0.5596; 0.1119 0.1391 0.5596; 0.4966 0.8914 0.5296; 0.4966 0.3914 0.5296; 0.9971 0.3834 0.5265; 0.9971 0.8834 0.5265; 0.6054 0.5793 0.5264; 0.6054 0.0793 0.5264; 0.1054 0.0440 0.4736; 0.1054 0.5440 0.4736; 0.4971 0.7399 0.4735; 0.4971 0.2399 0.4735; 0.9966 0.7319 0.4704; 0.9966 0.2319 0.4704; 0.6119 0.9842 0.4404; 0.6119 0.4842 0.4404; 0.1117 0.3783 0.4247; 0.1117 0.8783 0.4247; 0.4956 0.6301 0.3954; 0.4956 0.1301 0.3954; 0.6063 0.3190 0.3919; 0.6063 0.8190 0.3919; 0.9971 0.6236 0.3915; 0.9971 0.1236 0.3915; 0.4899 0.4785 0.3400; 0.4899 0.9785 0.3400; 0.0985 0.7793 0.3399; 0.0985 0.2793 0.3399; 0.9934 0.4749 0.3362; 0.9934 0.9749 0.3362; 0.6015 0.7255 0.3068; 0.6015 0.2255 0.3068; 0.0809 0.1193 0.2782; 0.0809 0.6193 0.2782; 0.4902 0.8689 0.2649; 0.4902 0.3689 0.2649; 0.5690 0.5600 0.2592; 0.5690 0.0600 0.2592; 0.0078 0.8627 0.2584; 0.0078 0.3627 0.2584", "Zr": "0.7428 0.3711 0.7261; 0.7427 0.8711 0.7261; 0.2400 0.5257 0.6766; 0.2400 0.0258 0.6766; 0.7404 0.1177 0.5970; 0.7404 0.6177 0.5970; 0.2447 0.7641 0.5371; 0.2447 0.2641 0.5371; 0.7447 0.8592 0.4629; 0.7447 0.3592 0.4629; 0.2405 0.0056 0.4030; 0.2405 0.5056 0.4030; 0.7401 0.5977 0.3234; 0.7401 0.0977 0.3234; 0.2428 0.7523 0.2739; 0.2428 0.2523 0.2739", "Hf": "0.7588 0.6414 0.7235; 0.7588 0.1414 0.7235; 0.2465 0.2639 0.6771; 0.2465 0.7639 0.6771; 0.7495 0.8800 0.5917; 0.7495 0.3800 0.5917; 0.2467 0.5055 0.5418; 0.2467 0.0055 0.5418; 0.7468 0.1178 0.4582; 0.7468 0.6178 0.4582; 0.2495 0.7433 0.4083; 0.2495 0.2433 0.4083; 0.7466 0.3594 0.3229; 0.7466 0.8594 0.3229; 0.2589 0.9820 0.2765; 0.2589 0.4820 0.2765"}}, "run_times": ["a crystal's r²SCAN+rVV10 relaxation in VASP, with steps from PET-MAD, 2 runs (12 atoms): 219 to 255 s each on 16 vCPUs (AMD EPYC).", "a search of the faces with the learned potential PET-MAD, 4 runs (48 to 96 atoms): 135 to 682 s each on 16 vCPUs (AMD EPYC, Intel Xeon).", "a film's r²SCAN+rVV10 relaxation in VASP, with steps from PET-MAD (48 atoms): 415 s on 16 vCPUs (AMD EPYC).", "a film's r²SCAN+rVV10 relaxation in VASP, with steps from PET-MAD, 3 runs (96 atoms): 746 to 1,279 s each on 32 vCPUs (AMD EPYC).", "relaxations with the learned potential PET-MAD, 3 runs (48 atoms): 49 to 72 s each on 8 vCPUs (Intel Xeon).", "a film's single points in VASP, in r²SCAN+rVV10, r²SCAN, PBEsol and the LDA, with Bader's charges by critic2 (96 atoms): 1,790 s on 32 vCPUs (AMD EPYC).", "a film's one-shot HSE06 single point in VASP, after one in r²SCAN+rVV10 (96 atoms): 1,127 s on 32 vCPUs (AMD EPYC).", "a crystal's single points in VASP, in r²SCAN+rVV10, r²SCAN, PBEsol and the LDA, with Bader's charges by critic2, 3 runs (12 to 24 atoms): 215 to 347 s each on 16 vCPUs (AMD EPYC, Intel Xeon).", "a crystal's one-shot HSE06 single point in VASP, after one in r²SCAN+rVV10 (24 atoms): 281 s on 16 vCPUs (AMD EPYC).", "a crystal's one-shot HSE06 single point in VASP, after one in r²SCAN+rVV10, 2 runs (12 atoms): 177 to 210 s each on 8 vCPUs (AMD EPYC)."]}